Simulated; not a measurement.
{"formula": "V2Pd9Al", "space_group": "P4/mmm", "property": "magnetocrystalline anisotropy and orbital moments", "method": {"name": "r²SCAN with spin–orbit coupling, in the projected form, by second variation, summed by tetrahedra", "program": "dft", "known_error": "On 20 ferromagnetic metals in our tests, given their measured structures and orders, it had the measured easy direction for 16 and the anisotropy constant within a factor of two for 10, but another order can reverse its sign. r²SCAN has no unique form for spins that can tilt. On 60 random magnets with small cells, in the DFT code but with smearing, older PAW data and coarser k-meshes, the spin–orbit part in its multicollinear form, which we trust less, differed from the projected form's by a median of 21%, and had the other sign for 6. In the projected form, second variation came within 10% of self-consistent runs for 56 of the 58 of those that had both."}, "notes": ["The anisotropy is for 0 K, and includes the dipolar energy. We haven't tested the orbital moments against measurements.", "The remaining notes are on the crystal's structure and ground state.", "r²SCAN can give a metal moments that are too large, or that the real one lacks, and can choose the wrong order."], "values": {"anisotropy_constant_MJ_per_m3": -0.12, "anisotropy_energy_meV_per_magnetic_atom": -0.063, "easy_plane_at_right_angles_to": "c", "direction_is_clear_of_the_k_point_error": true, "orbital_moments_μB": {"spins along c": {"V": 0.001}, "spins along a": {"V": 0.005}}}, "structure": {"cell": {"a": 3.859, "c": 11.695}, "sites": [["V", "2g", 0, 0, 0.3292], ["Pd", "1c", 0.5, 0.5, 0], ["Pd", "2e", 0, 0.5, 0.5], ["Pd", "2h", 0.5, 0.5, 0.3337], ["Pd", "4i", 0, 0.5, 0.1678], ["Al", "1a", 0, 0, 0]], "relaxed_in": "r²SCAN", "starting_structure": "a calculated one from the Alexandria database"}, "ground_state": {"method": "r²SCAN", "program": "dft", "energy_above_hull_meV_per_atom": 4, "magnetic_order": "antiferromagnetic"}, "notes_on_the_results": {"notes": ["In the calculated order, spins are opposed in all of the V–V pairs at 3.86 Å and in all at 4.00 Å. The real crystal's pattern can be another.", "Spin–orbit coupling is added to the collinear state by second variation. In r²SCAN the spin moments within atomic spheres are V ±1.67 μB.", "The spins lie in the plane at right angles to c. Along c they cost 0.063 meV per magnetic atom more, so K = −0.116 MJ/m³, to within about 0.010 from the k-points and how they are summed.", "In meV per magnetic atom, the energy along a less that along c is made of −0.062 from spin–orbit coupling in second variation with smearing, −0.003 from removing the smearing and +0.003 from the dipolar fields between the atoms (without a sample's shape). Half the change in each element's spin–orbit energy is V −0.012, Pd −0.054, Al +0.000. That splits what two elements cause together equally between them, and would add up to the first part if second order were exact.", "Orbital moments are means over a site's atoms, projected on orthogonalised (Löwdin) atomic orbitals, in second variation, and positive where parallel to the atom's spin.", "The dipolar part is summed over the spin density of the run without spin–orbit coupling. It leaves out each atom's field on itself, taking an atom to be all the points that lie nearest to it.", "In its projected form, r²SCAN sees the spin density only along the direction that is being tested, so a tilt of the spins away from that direction has no exchange field.", "The finest k-mesh has 1,024 points. The directions' energies are summed on it by tetrahedra, which have no smearing but converge more slowly with the k-mesh. The density, the spin and orbital moments and the elements' shares have a Gaussian smearing of 0.1 eV. The PAW data and the cutoff, of 429 eV, are the defaults of the DFT code."]}, "run_times": {"this_property": ["r²SCAN single point (24 atoms, 128 k-points, spin-polarised): 30 s on 8 vCPUs (Intel Xeon).", "NumPy and SciPy, dipolar sum over the spin density: 9 s on 8 vCPUs (Intel Xeon).", "r²SCAN single point with force-theorem magnetic anisotropy, continued from the converged state, 2 runs (24 atoms, 128 k-points, spin-polarised): 94 s and 4.7 min (1,024-point k-mesh for the non-self-consistent bands) on 8 vCPUs (Intel Xeon).", "Together these used 55 vCPU-minutes."]}}